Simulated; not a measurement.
{"formula": "BeSiSb2", "space_group": "I-42d", "property": "surface energy and band edges", "of": {"face": "(1 1 0)", "termination": "Sb, with BeSi at 0.09 Å beneath it as cut"}, "method": {"name": "r²SCAN+rVV10 on a slab, with HSE06 for the band edges that are marked so", "program": "dft", "known_error": "In our tests on ten faces, ionisation energies were on average 0.4 eV off in HSE06 and 0.8 in r²SCAN, and up to 1.1 and 1.7 too low (MgO), and seven faces' affinities 0.3 and 0.4 eV off on average, and up to 0.9 and 1.2; the surface energy is untested."}, "notes": ["The band edges are the crystal's own, and leave out the face's states in the gap.", "The cut breaks 4.2 Be–Sb (2.44 Å) and 4.2 Si–Sb (2.58 Å) bonds per nm², for the two new faces together.", "The slab is bare and stoichiometric. A learned potential (PET-OMat) chose its cut and starting positions, from which r²SCAN+rVV10 relaxed it, with its middle held. A reconstruction may have been missed.", "The remaining notes are on the crystal's structure and ground state.", "Without spin–orbit coupling, a narrow gap in r²SCAN+rVV10 of a compound of Sb, Te, Hg or Tl can be too wide as well as too narrow.", "With spin–orbit coupling a gap in r²SCAN+rVV10 is usually too narrow, so it needn't be nearer the real one than the gap without."], "values": {"surface_energy_J_per_m2": 0.96, "ionisation_energy_eV": 4.82, "electron_affinity_eV": 4.24, "ionisation_energy_hse06_eV": 4.98, "electron_affinity_hse06_eV": 4.05, "gap_at_face_eV": 0.08, "empty_surface_states_below_conduction_bottom_eV": 0.5, "tensile_surface_stress_averaged_over_directions_N_per_m": 0.6, "outer_atoms_move_out_from_slab_middle_A": {"Sb": 0.1}}, "structure": {"cell": {"a": 5.795, "c": 11.588}, "sites": [["Be", "4a", 0, 0, 0], ["Si", "4b", 0, 0, 0.5], ["Sb", "8d", 0.2283, 0.25, 0.125]], "relaxed_in": "r²SCAN+rVV10", "starting_structure": "a calculated one from the Alexandria database", "slab": {"atoms": 40, "thickness_A": 20.5, "surface_cell": {"a": 7.1, "b": 7.1, "gamma": 109.5}}}, "ground_state": {"method": "r²SCAN+rVV10", "program": "dft", "energy_above_hull_meV_per_atom": 39, "magnetic_order": "none"}, "notes_on_the_results": {"notes": ["The values leave out spin–orbit coupling, which takes the crystal's gap from 0.58 to 0.40 eV, and can move both band edges."]}, "run_times": {"this_property": ["The learned potential PET-OMat, first guess at the structure, which DFT may not use (8 atoms): 8 s on 4 vCPUs (Intel Xeon).", "The learned potential PET-OMat, screening and relaxations of candidate slabs, 4 runs (at most 128 atoms): from 41 s (1 face) to 5.8 min (13 faces) on 16 vCPUs (AMD EPYC), summing to 8.7 min.", "r²SCAN+rVV10 relaxation in a fixed cell (24 atoms, 16 k-points, cell with vacuum, 5 steps): 82 s on 4 vCPUs (Intel Xeon 6975P-C).", "r²SCAN+rVV10 relaxation in a fixed cell, 10 runs (cell with vacuum): from 32 s (24 atoms, 16 k-points, 5 steps) to 75 s (32 atoms, 42 k-points, 5 steps) on 16 vCPUs, summing to 9.2 min.", "r²SCAN+rVV10 single point, 7 runs: from 9 s (8 atoms, 144 k-points) to 2.8 min (48 atoms, 15 k-points, cell with vacuum) on 4 vCPUs, summing to 5.8 min.", "r²SCAN+rVV10 single point, 20 runs: from 10 s (24 atoms, 12 k-points, cell with vacuum) to 2.3 min (64 atoms, 49 k-points, cell with vacuum) on 16 vCPUs (AMD EPYC), summing to 15 min.", "r²SCAN+rVV10 single point with band energies, 4 runs (cell with vacuum): from 57 s (40 atoms, 16 k-points, bands at 20 k-points) to 2.0 min (64 atoms, 15 k-points, bands at 22 k-points) on 16 vCPUs (AMD EPYC), summing to 6.7 min.", "r²SCAN+rVV10 single point with band energies, 2 runs (8 atoms, bands at 1 k-point): 9 s (75 k-points) and 10 s (5×5×5 k-mesh) on 4 vCPUs (AMD EPYC).", "HSE06 single point with band energies (8 atoms, 75 k-points, bands at 2 k-points): 16 s on 16 vCPUs (AMD EPYC).", "HSE06 single point, 5 runs (cell with vacuum): from 39 s (24 atoms, 9 k-points) to 2.5 min (48 atoms, 6 k-points) on 16 vCPUs (AMD EPYC), summing to 8.4 min.", "Together these used 13 vCPU-hours.", "These runs were for 6 cuts of its faces together."]}}